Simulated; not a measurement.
{"formula": "La(SeO3)F", "space_group": "P2_1/c", "property": "Bader charges", "method": {"name": "r²SCAN, with Bader's analysis of the density", "program": "our DFT code", "known_error": "In our tests on over 100 crystals, our DFT code's and VASP's mean charges of an element differed by 0.01 e in the median, and by about 0.3 e at most, in perchlorates, where our DFT code's match a calculation with all the electrons."}, "notes": ["A Bader charge is not an oxidation state: in a salt it's usually smaller, and in an alloy it also counts how the atoms share the space.", "Our own script averages the atoms' charges, and gives any maximum of the density on a bond between two like atoms of a non-metal or metalloid to those atoms.", "The remaining notes are on the crystal's structure and ground state.", "A crystal with this formula and space group has been made, but this one began from another, predicted structure, and needn't have the same arrangement of atoms.", "The gap in r²SCAN is typically 20 to 30% too narrow, by our tests."], "structure": {"cell": {"a": 6.918, "b": 7.191, "c": 7.596, "beta": 102.03}, "sites": [["La", "4e", 0.1521, 0.129, 0.3181], ["Se", "4e", 0.3481, 0.6101, 0.2874], ["O", "4e", 0.1807, 0.0389, 0.6523], ["O", "4e", 0.1817, 0.7113, 0.7804], ["O", "4e", 0.4922, 0.6772, 0.1457], ["F", "4e", 0.1732, 0.1111, 0.0135]], "relaxed_in": "r²SCAN", "starting_structure": "a guess, made by putting other elements into another crystal's structure, and relaxing or resizing it with learned potentials"}, "values": {"mean_charges_e": {"La": 2.32, "Se": 2.09, "O": -1.2, "F": -0.8}, "mean_basin_volumes_Å3": {"La": 18.1, "Se": 14.6, "O": 15.2, "F": 14.2}}, "ground_state": {"method": "r²SCAN", "program": "our DFT code", "energy_above_hull_meV_per_atom": 22, "magnetic_order": "none"}, "notes_on_the_results": {"notes": ["The remaining notes are on the crystal's structure and ground state.", "Another structure of this formula, one from the Materials Project in space group P2_1/c too but with its atoms arranged differently, lies 18 meV per atom below the crystal."]}, "run_times": {"this_property": ["Our DFT code, r²SCAN single point with Bader charges (24 atoms, 120 k-points): 26 s on 16 vCPUs (Intel Xeon)."]}}